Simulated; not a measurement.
{"formula": "K2MoO2(P2O7)", "space_group": "C2/c", "property": "point defect", "of": {"defect": "K vacancy", "site": ["K", "8f", 0.1431, 0.0838, 0.4755]}, "method": {"name": "r²SCAN supercell at one k-point, searched from several starting structures in PBEsol, corrected for its size, and set against HSE06's band edges", "program": "VASP 6.6.1, with our DFT code for the band edges and the permittivity, and pydefect 0.10.1 for the correction"}, "notes": ["The remaining notes are on the crystal's structure and ground state.", "In a wide-gap oxide of Ti, V, Nb, Ta, Mo or W, the gap in r²SCAN is typically 0 to 15% below the measured edge of absorption, by our tests."], "caution": "Some of these results are doubtful; see the notes after them.", "structure": {"cell": {"a": 13.75, "b": 8.017, "c": 15.513, "beta": 98.81}, "sites": [["K", "8f", 0.1431, 0.0838, 0.4755], ["K", "8f", 0.1458, 0.1634, 0.7381], ["Mo", "8f", 0.1155, 0.3546, 0.136], ["P", "8f", 0.0375, 0.3018, 0.9237], ["P", "8f", 0.1289, 0.4182, 0.3448], ["O", "8f", 0.0267, 0.1493, 0.8681], ["O", "8f", 0.0369, 0.3201, 0.3552], ["O", "8f", 0.0533, 0.4113, 0.5824], ["O", "8f", 0.0723, 0.2496, 0.0198], ["O", "8f", 0.1227, 0.4823, 0.2493], ["O", "8f", 0.1276, 0.4109, 0.8994], ["O", "8f", 0.148, 0.1719, 0.1884], ["O", "8f", 0.2229, 0.3327, 0.379], ["O", "8f", 0.2251, 0.4271, 0.1121]], "relaxed_in": "r²SCAN", "starting_structure": "a measured one from the Crystallography Open Database"}, "values": {"stable_charges": null, "transition_levels": null, "formation_energy_with_fermi_level_at_valence_band_top_eV": null, "formation_energy_with_fermi_level_in_mid_gap_eV": null}, "ground_state": {"method": "r²SCAN", "program": "our DFT code", "energy_above_hull_meV_per_atom": 0, "magnetic_order": "none"}, "notes_on_the_results": {"notes": ["Charges from +3 to −1 were calculated, in a supercell of 168 atoms whose images lie 13.8 Å apart. There, at one mean-value k-point, away from Γ, VASP relaxed 14 defect structures with PBEsol, and then, with r²SCAN, the best at each charge that the defect held. A relaxation stops, often at its first step in the second functional, once it is predicted to gain under 4 meV more in the first or 8 meV in the second, and that gain is counted. One that runs out of steps may have up to 50 meV left. The size correction (after Kumagai and Oba) uses a static permittivity of 6.0 to 9.7 by axis. Of two sites it is on the one that is lowest at a charge of −1, by 0.12 eV in PBEsol. Its other charges were started only there, and on another site its levels may differ.", "The band edges are HSE06's, by our DFT code, 4.5 eV apart. Aligned by the mean electrostatic potential, HSE06's valence-band top lies 0.81 eV below r²SCAN's, and its conduction-band bottom 0.39 eV above r²SCAN's, whose gap is 3.33 eV with the supercell's settings. Unless it is said below, a deep level stays put while those edges move, so its depth changes by that edge's shift.", "The defect's levels aren't settled, since at a charge of +1 a run didn't finish or didn't settle.", "The study goes on without counting those runs of the defect, so none of the numbers below is settled. As the Fermi level rises through the gap, the defect's charge goes from 0 to −1. (0/−1) lies 1.72 eV above the valence-band top and 2.80 eV below the conduction-band bottom: its hole traps itself on a single O (one with 2 K and 1 P neighbours). That comes from the closed shell's own orbital, counted from the band edge, which avoids the self-interaction that spreads such a carrier. This level moves with that edge, so HSE06's shift is no part of its depth. A missing state could only deepen the acceptor level.", "At a charge of −1, its 7 nearest O (at first 2.73 to 3.26 Å away) move about 0.05 Å outwards. At a charge of 0 the defect has the trapped hole. 65% of its orbital is on one O, with 24% on another O nearby. The first O's bond to P, of 1.48 Å, lengthens by 0.07 Å, and its 2 bonds to K, of 2.62 to 2.72 Å, lengthen by between 0.10 and 0.20 Å.", "Formation energy, not settled: 0.96 eV with the Fermi level in mid-gap (1.50 eV at the valence-band top and −1.30 eV at the conduction-band bottom), under the conditions of growth that favour the defect most, with a chemical potential, counted from the element at 0 K, of −4.02 eV for K, in equilibrium with O₂ gas at 1000 K and 1 bar, solid KPO₃ from the Materials Project and solid KMo₂P₃O₁₄ (structure by analogy). Under the conditions that favour it least, it costs 1.40 eV more. Where the energy is below zero, the defect would form until it had moved the Fermi level.", "At a charge of 0 the defect can capture an electron from the conduction-band bottom, which frees 2.80 eV. Its luminescence isn't settled, since its levels aren't, so these numbers are only for information. The atoms then move, by 3.1 amu^½ Å in mass-weighted distance, and give 1.36 eV to phonons, so the emission peaks at 1.44 eV. Of that relaxation, 0.33 eV is the correction for the cell's size, mostly for the ions' polarisation beyond it. The motion and its forces are only those within the cell. By the forces that set off that motion, the phonons' mean energy is 82 meV, and so the Huang–Rhys factor is 17. That makes the band 0.79 eV wide at half its height in the cold, and 0.82 eV at 300 K. The two states' parabolas cross 0.38 eV up, which is the classical barrier to capture without light. Any error in HSE06's gap passes into these energies.", "At a charge of +1 at least one starting structure didn't settle, or rearranged the whole cell, and is left out."], "on_the_method": {"known_error": "This sort of defect wasn't checked systematically, but donors' levels deeper than 0.1 eV were 0.4 eV from measured ones on average, and anion vacancies' 0.6 eV; formation energies were 0.5 eV off for Schottky and Frenkel pairs, nearly all in halides, and a like calculation of neutral oxygen vacancies was 0.8 eV off."}}, "run_times": {"this_property": ["Our DFT code, r²SCAN single point (56 atoms, 15 k-points): 8 s on 16 vCPUs (Intel Xeon).", "Our DFT code, HSE06 single point with band energies (56 atoms, 9 k-points, bands at 3 k-points): 5.7 min on 32 vCPUs (Intel Xeon).", "Our DFT code, r²SCAN single point with band energies (56 atoms, 30 k-points, bands at 4 k-points): 28 s on 16 vCPUs (Intel Xeon).", "Our DFT code, r²SCAN DFPT Γ-point phonons, permittivity and Born charges with their ground state (56 atoms, 15 k-points, further k-points of its own for the field's response): 3.9 min on 16 vCPUs (Intel Xeon).", "pydefect, finite-size charge corrections, 22 runs: 2 to 6 s each on 4 vCPUs, summing to 71 s.", "Its runs, timed or not, include those on the perfect crystal, and any on an element, but not those behind its hull of competing phases."]}}